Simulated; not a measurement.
{"formula": "HfFeCoSn", "space_group": "F-43m", "property": "Mössbauer parameters", "of": {"nucleus": "119Sn"}, "method": {"name": "r²SCAN", "program": "dft", "known_error": "In our tests its isomer shifts missed 27 measured ones by 0.12 mm/s on average, and its splittings were typically a quarter off, and too large for tin(II)."}, "notes": ["The parameters are for atoms at rest. Velocities are for the γ ray of 23.87 keV. The splitting has the sign of eQVzz, for the excited level's tabulated quadrupole moment Q of −132 mb (Stone, IAEA, INDC(NDS)-0833, 2021).", "The hyperfine field rests on the calculated magnetic order, leaves out its orbital and dipolar parts, and isn't given as a value. At Sb in Pd₂MnSb it was 15% too large (Phys. Rev. C 13, OSTI 7362589).", "The isomer shift is against CaSnO₃ or SnO₂, from the density at the nucleus by a straight line that is fitted to the measured shifts of 27 sites. How well it ranks similar crystals hasn't been tested.", "Spin–orbit coupling is left out, which can move the gradients at and beside Hf and Sn. In our tests it moved some heavy elements' by next to nothing, and Bi's in Bi₂Se₃ by over half.", "The gradients are those of the magnetic state, whose order, uneven filling of the orbitals or slight distortion can give a site a gradient or an asymmetry that the structure's symmetry forbids.", "The remaining notes are on the crystal's structure and ground state.", "r²SCAN puts the magnetic metals Cr, Fe and Co too low in energy beside many of their compounds, so one that has been made can seem unstable, most of all where that element is among its competing phases.", "r²SCAN can give a metal moments that are too large, or that the real one lacks, and can choose the wrong order."], "caution": "The crystal's structure or ground state is in some doubt; see the notes after the results.", "structure": {"cell": {"a": 6.246}, "sites": [["Hf", "4a", 0, 0, 0], ["Fe", "4c", 0.25, 0.25, 0.25], ["Co", "4d", 0.75, 0.75, 0.75], ["Sn", "4b", 0.5, 0.5, 0.5]], "relaxed_in": "r²SCAN", "starting_structure": "a calculated one from the Open Quantum Materials Database"}, "values": {"sites": {"Sn": {"isomer_shift_mm_per_s": 1.18, "quadrupole_splitting_mm_per_s": 0.12, "Vzz_1e21_V_per_m2": -1.47, "asymmetry": 0, "Vzz_axis": "along ⟨100⟩", "contact_hyperfine_field_T": null}}}, "ground_state": {"method": "r²SCAN", "program": "dft", "energy_above_hull_meV_per_atom": 76, "magnetic_order": "antiferromagnetic"}, "notes_on_the_results": {"notes": ["At Sn the calculation gives a contact hyperfine field of zero.", "By Löwdin's projections, Sn's valence shell holds 1.26 s and 3.21 p electrons, of which the p orbital along the axis of Vzz holds 1.07 electrons, and the two across it 1.07 each on average. These counts move charge from anions to cations, so they compare only between sites with like neighbours, and to about 0.03 electron. In our tests an imbalance of under 0.2 electron followed the gradient poorly. In a few test crystals an s electron was worth about +3.6 mm/s of shift, and a p electron −0.4.", "The structure's symmetry would allow no gradient at Sn, but the magnetic order, or a distortion too slight to be shown, breaks that symmetry.", "The remaining notes are on the crystal's structure and ground state.", "In its magnetic order, a distortion strains the crystal by up to 2.1%, which is averaged out in the structure that is given."]}, "run_times": {"this_property": ["r²SCAN single point with electric field gradients, 2 runs (8 atoms, spin-polarised): 89 s (1,536 k-points) and 2.7 min (3,240 k-points) on 16 vCPUs (AMD EPYC).", "r²SCAN single point (8 atoms, 720 k-points, spin-polarised): 3.2 min on 4 vCPUs (AMD EPYC).", "Together these used 80 vCPU-minutes."]}}